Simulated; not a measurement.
{"property": "capture of carriers at a defect's level", "host": "4H-SiC", "formula": "SiC", "space_group": "P6_3mc", "defect": "Sc on a site of Si next to an interstitial O", "symbol": "Sc_Si–O_i", "level": "(-2/-3)", "lies_on": "the quasi-cubic site of Si", "method": "Every value is calculated by DFT, and not measured, in our plane-wave PAW DFT code. Each is under its method's name: the screened hybrid HSE06; DD-r²SCAN, which is r²SCAN with a share of 1/ε∞ = 0.151 of unscreened exact exchange; the middle-range hybrid HISS; or plain r²SCAN, whose gap is too narrow. The cell has 160 sites, on r²SCAN's lattice, with a shifted 2×2×2 k-mesh and smooth cutoffs centred on 510 eV (HSE06 and HISS) and 540 eV (DD-r²SCAN and r²SCAN). Each charge's start came from a search of many sites, shapes and spins in r²SCAN and HSE06, on an earlier build. HSE06 relaxed those starts. To find two states that a downhill path joins, one charge's structure is then given the other charge and relaxed. Each method relaxed both states at those spins, and followed each along the line through the minima, with closed shells kept unpolarised. Lower electronic states were searched for at both minima's structures, and not at the other points. The points take a looser SCF tolerance than the default, which moved a test's energy by under 0.2 meV. Where the carrier leaves its orbital on the defect, the difference of the two curves is extended as a straight line. Levels have Kumagai and Oba's correction (Phys. Rev. B 89, 195205), and count from that method's own band edges. The ions beyond the cell are added, as a second vibration that a point charge displaces, to the relaxation energies, Huang–Rhys factors, light, barriers and cross-sections. Cross-sections follow Alkauskas, Yan and Van de Walle (Phys. Rev. B 90, 075202), on each method's anharmonic curves. All take HSE06's electron–phonon coupling with the bands within 26 meV of the edge, uncorrected for the cell's charge, and a point charge's Sommerfeld factor at HSE06's harmonic mean mass. That analysis is by our own code. There is no spin–orbit coupling, dispersion term, vibrational entropy or narrowing of the gap by vibrations.", "lab_check": {"result": "This kind missed most of the marks that were set before it was compared with measurements. Only its levels passed. The figures are HSE06's, mostly for Si, Ge and GaN, and no gate oxide or silicon nitride was checked.", "levels": "Passed in HSE06 and DD-r²SCAN, and missed in the other two. 55 of 57 were found, and missed by 0.13 eV on average (10% of the gap), and by up to 0.67. DD-r²SCAN's missed by 0.13, HISS's by 0.18 and r²SCAN's by 0.28. Differences within a host missed by 0.14 eV, which is 90% of their mean size, though those over 0.2 eV had the right sign in 93% of pairs. The only three in oxides (Ga₂O₃ and ZnO) were all about 0.4 eV too shallow (34 to 71% of their depth). HSE06's gaps of GaN and AlN are 8% too narrow, and the other hybrids' 5 to 16% too wide. Oxides' gaps may be further off.", "relaxation_energies": "Missed. 20 were too large by 0.17 eV on average (53% of the measured mean), as an offset and not a factor, and the other hybrids' were larger still. In GaN about 0.07 eV of that comes from how the measured ones are defined. Changes within a host were good to 28%, and those over 0.1 eV had the right sign in 96% of pairs. Ten phonon energies were 37% too low, largely as they leave out the ions beyond the cell.", "light": "Missed. All 16 energies were too low, by 0.45 eV on average (17%; DD-r²SCAN's missed by 12% and HISS's by 11%) and by up to 1.3 in ZnO, though changes over 0.2 eV within a host all had the right sign. Ten widths in GaN were within 11% on average, but their order was unreliable.", "cross_sections": "Missed badly. 30 of 44 got a value. The 16 that release under three times their relaxation energy were off by a median factor of 10, and by up to 10⁵. The other 14 were off by a median factor of about 6,000, and by up to 10¹⁰ or more, nearly all too low, as were all 7 at attractive centres.", "barriers": "Missed. The cross-sections' own had a value for only 11, which missed by 0.02 eV on average, or as much as their size. Of the 16 classical barriers on the curves, 8 were under 0.1 eV, and the rest were 0.12 to 2.3 eV. So a high barrier or a small cross-section here doesn't show that the real capture is slow."}, "known_error": "A random sample, of 69 levels of 25 defects, was repeated in HSE06 in a cell about twice as large, at one k-point. In gaps over 2 eV the levels moved by 0.3% of the gap on average, the relaxation energies by 1.5% of their mean and the barriers by 5% of theirs. In narrower gaps those were 1.3%, 7% and 27%, the last mostly in a few cases. Cross-sections typically moved under twofold, but at worst by over 10⁵ (in Ge). By the later, fuller set of those repeats, about one in nine distances between the minima, and one in seven Huang–Rhys factors, moved by 10% or more. Searching 26 crossings in all coordinates changed their barriers by about 20% of their mean, and lowered 5 by over 0.1 eV. In a small cell, VASP's HSE06 repeated 172 sums of the two relaxation energies to 0.3% of their mean in the wider gaps, and to 0.5% in the narrower. In one more it ended in another electronic state, and was 55% higher. A barrier that rests on an extended curve is rough. Searching 61 defects again, with three times the random moves, found a lower state at 7 of their 183 stable charges (4%).", "definitions": "Q is the mass-weighted distance along the straight line from the higher charge's minimum (x = 0) to the lower's (x = 1). A charge's relaxation energy is its energy at the other's structure above its own minimum. Its phonon energy is from the cell's curvature along Q about that minimum, and its Huang–Rhys factor counts the phonons in its relaxation. A barrier on the curves is the least classical energy at which the two states meet, with the carrier at its band's edge. Tunnelling or a crossing off the line can make a real activation energy far lower, and a repulsive centre's field adds to it. Marcus's is (released − λ)²/4λ, for the mean relaxation energy λ, where the two are within twofold. A capture is inverted if it releases more than the final charge's relaxation energy. Light's energies are vertical ones, between the level and that band's edge. They're given where they lie in the gap and both charges keep the carrier on the defect, and don't show that it glows. A width is at half height, for a Gaussian. It takes one vibration along the line for all those in the cell, and so is narrower than they would give wherever soft and stiff ones both take part. A cross-section is for direct capture by many phonons alone, into one final structure, and is the coefficient over √(3kT/m), with the density-of-states mass. It leaves out capture through excited or hydrogen-like states, other vibrations, Auger capture and light, so a real one can be far larger. The carrier is taken to be in its band, though many oxides trap holes by themselves. A host's atom between the sites, with an empty site beside it, has sometimes just swung aside by about 1 Å, with its bonds whole. A small v is a vacancy.", "notes_with_values_in_HSE06_unless_they_name_another_method": ["Some of these results are doubtful; see the notes after them."], "band_gap_eV": {"HSE06": 3.14, "DD-r²SCAN": 3.5, "HISS": 3.68, "r²SCAN": 2.61}, "level_above_valence_band_eV": {"HSE06": 1.67, "DD-r²SCAN": 1.83, "HISS": 1.96, "r²SCAN": 1.36}, "distance_between_the_minima_u½Å": {"HSE06": 1.08, "DD-r²SCAN": 1.06, "HISS": 1.09, "r²SCAN": 0.98}, "longest_move_of_an_atom_Å": {"HSE06": 0.12, "DD-r²SCAN": 0.11, "HISS": 0.12, "r²SCAN": 0.1}, "part_of_each_relaxation_energy_from_ions_beyond_the_cell_eV": 0.09, "states": [{"charge": -2, "net_spin_μB": 1, "structure_in_HSE06": "One O lies between the sites, with 3 Si at 1.76 to 1.84 Å, 1 Sc at 1.93 Å and 1 C at 2.30 Å. One Sc lies on a 4-fold site of Si, with 1 O at 1.93 Å and 4 C at 2.13 to 2.29 Å. Those two atoms are 1.93 Å apart.", "relaxation_energy_eV": {"HSE06": 0.39, "DD-r²SCAN": 0.42, "HISS": 0.53, "r²SCAN": 0.26}, "phonon_energy_meV": {"HSE06": 50, "DD-r²SCAN": 53, "HISS": 56, "r²SCAN": 46}, "Huang_Rhys_factor": {"HSE06": 6.7, "DD-r²SCAN": 7.0, "HISS": 8.6, "r²SCAN": 4.4}}, {"charge": -3, "net_spin_μB": 0, "structure_in_HSE06": "One O lies between the sites, with 3 Si at 1.76 to 1.78 Å, 1 Sc at 1.96 Å and 3 C at 2.29 to 2.30 Å. One Sc lies on a 4-fold site of Si, with 1 O at 1.96 Å and 4 C at 2.15 to 2.22 Å. Those two atoms are 1.96 Å apart.", "relaxation_energy_eV": {"HSE06": 0.52, "DD-r²SCAN": 0.53, "HISS": 0.61, "r²SCAN": 0.42}, "phonon_energy_meV": {"HSE06": 57, "DD-r²SCAN": 59, "HISS": 62, "r²SCAN": 55}, "Huang_Rhys_factor": {"HSE06": 8.4, "DD-r²SCAN": 8.3, "HISS": 9.1, "r²SCAN": 6.8}}], "electron_capture": {"reaction": "Sc_Si–O_i(-2) + e⁻ → Sc_Si–O_i(-3)", "centre": "repulsive", "energy_released_eV": {"HSE06": 1.47, "DD-r²SCAN": 1.67, "HISS": 1.72, "r²SCAN": 1.24}, "Marcus's_barrier_eV": {"HSE06": 0.57, "DD-r²SCAN": 0.74, "HISS": 0.58, "r²SCAN": 0.59}, "emitted_light_eV": {"HSE06": 0.95, "DD-r²SCAN": 1.13, "HISS": 1.11, "r²SCAN": 0.82}, "its_width_at_0_K_eV": {"HSE06": 0.45, "DD-r²SCAN": 0.45, "HISS": 0.48, "r²SCAN": 0.42}, "absorbed_light_that_frees_the_carrier_eV": {"HSE06": 1.86, "DD-r²SCAN": 2.09, "HISS": 2.25, "r²SCAN": 1.5}, "direct_multiphonon_cross_section_at_300_K_cm²": {"HSE06": 4.6e-22, "DD-r²SCAN": 4.5e-23, "HISS": 1.1e-22, "r²SCAN": 1.2e-21}, "its_range_among_the_hybrids_in_decades": 1.0, "in_HSE06": {"coupling_eV_per_u½Å": 0.054, "coupling_taken_at": "Sc_Si–O_i(-2)", "Sommerfeld_factor_at_300_K": 0.00034, "coefficient_at_300_K_cm³_per_s": 9.1e-15, "cross_section_cm²": {"150 K": 1.7e-23, "450 K": 4e-21}, "its_activation_energy_near_300_K_eV": 0.13}}, "hole_capture": {"reaction": "Sc_Si–O_i(-3) + h⁺ → Sc_Si–O_i(-2)", "centre": "attractive", "energy_released_eV": {"HSE06": 1.67, "DD-r²SCAN": 1.83, "HISS": 1.96, "r²SCAN": 1.36}, "barrier_rests_on_an_extended_curve_in": "HSE06, DD-r²SCAN, HISS and r²SCAN", "barrier_on_the_curves_eV": {"HSE06": "0.9 to 2.3, by where the extension begins", "DD-r²SCAN": "1.1 to over 2.5, by where the extension begins", "r²SCAN": "1.4 to 2.3, by where the extension begins"}, "Marcus's_barrier_eV": {"HSE06": 0.8, "DD-r²SCAN": 0.97, "HISS": 0.86, "r²SCAN": 0.77}, "emitted_light_eV": {"HSE06": 1.28, "DD-r²SCAN": 1.41, "HISS": 1.43, "r²SCAN": 1.11}, "its_width_at_0_K_eV": {"HISS": 0.42, "r²SCAN": 0.27}, "absorbed_light_that_frees_the_carrier_eV": {"HSE06": 2.19, "DD-r²SCAN": 2.37, "HISS": 2.57, "r²SCAN": 1.79}, "doubts_on_the_cross_section": "An attractive centre often captures much faster through its hydrogen-like states.", "direct_multiphonon_cross_section_at_300_K_cm²": {"HISS": 3.8e-19}, "in_HSE06": {"coupling_eV_per_u½Å": 0.097, "coupling_taken_at": "Sc_Si–O_i(-2)", "Sommerfeld_factor_at_300_K": 40.0}}, "agreement_between_methods": {"the_level_lies": {"in the gap's upper half": "HSE06, DD-r²SCAN, HISS and r²SCAN"}, "the_electron's_capture_is": {"inverted": "HSE06, DD-r²SCAN, HISS and r²SCAN"}, "the_hole's_capture_is": {"inverted": "HSE06, DD-r²SCAN, HISS and r²SCAN"}, "range_of_λ_among_the_hybrids_as_percent_of_its_mean": 22}, "atoms_in_HSE06": {"orbital_that_takes_the_carrier": "By Löwdin's projections at x = 0.5 and one k-point, which can make like atoms differ, it has 49% on C4 (mostly p) and 11% on Sc1 (mostly d), and 5% on the half of the atoms that is furthest from the defect.", "bonds_and_near_distances_that_change_most_Å_from_-2_to_-3": ["C4–Sc1 2.290 → 2.169", "Si3–O1 1.840 → 1.777", "Si4–C4 1.851 → 1.790", "C8–Sc1 2.982 → 3.035", "Si2–O1 1.808 → 1.759", "Si5–C4 1.838 → 1.790"], "columns": "atom | place at x = 0, in Å from the defect's middle | move to x = 1, in Å | moments at x = 0 and 1, in μB | Bader charges likewise", "nearest_atoms": ["O1 | 0.05 0.90 0.36 | -0.08 0.05 0.06 | 0.06 0.00 | -1.65 -1.70", "Sc1 | -0.05 -0.90 -0.36 | 0.01 0.03 0.03 | 0.10 0.00 | 1.84 1.83", "Si1 | 1.45 1.82 -0.18 | -0.02 -0.07 -0.02 | 0.02 0.00 | 2.94 2.92", "Si2 | -0.02 0.87 2.17 | -0.02 0.01 0.01 | 0.00 0.00 | 2.91 2.91", "Si3 | -1.49 1.73 -0.22 | -0.01 0.01 0.01 | 0.01 0.00 | 2.92 2.93", "C1 | -0.04 -2.94 -0.95 | 0.00 0.02 0.00 | 0.00 0.00 | -2.83 -2.83", "C2 | -1.85 0.07 -1.00 | -0.01 0.02 -0.01 | 0.02 0.00 | -2.73 -2.77", "C3 | -0.04 -0.99 1.86 | 0.01 0.01 0.03 | 0.01 0.00 | -2.75 -2.78", "C4 | 1.86 0.18 -1.02 | -0.08 -0.07 0.01 | 0.47 0.00 | -2.33 -2.77", "C5 | 1.62 1.85 1.75 | 0.00 -0.01 0.00 | 0.00 0.00 | -2.83 -2.83", "C6 | -0.03 2.79 -0.96 | 0.00 -0.01 -0.01 | 0.00 0.00 | -2.83 -2.83", "C7 | -1.65 1.81 1.71 | -0.04 0.02 0.03 | 0.01 0.00 | -2.82 -2.83", "C8 | -0.04 -0.89 -3.34 | 0.00 0.01 -0.02 | 0.02 0.00 | -2.84 -2.85", "Si4 | 1.54 0.03 -2.84 | 0.02 -0.01 0.05 | 0.05 0.00 | 2.85 2.87", "Si5 | 3.11 -0.91 -0.22 | -0.02 0.04 -0.05 | 0.04 0.00 | 2.86 2.87"]}, "curves_in_HSE06": {"columns": "x | Q in u½Å | the cell's energy in eV above its own minimum, of Sc_Si–O_i(-2) | of Sc_Si–O_i(-3). Brackets mark a point that the curve leaves out, as one charge's electrons are changing their state there or before it, and a dash one that wasn't obtained.", "points": ["-2.72 | -2.94 | 2.585 | 5.045", "-1.98 | -2.14 | 1.392 | 3.429", "-1.29 | -1.39 | 0.599 | 2.128", "-0.64 | -0.69 | 0.146 | 1.129", "0.00 | 0.00 | 0.000 | 0.436", "0.25 | 0.27 | 0.022 | 0.248", "0.50 | 0.54 | 0.085 | 0.112", "0.75 | 0.81 | 0.185 | 0.028", "1.00 | 1.08 | (0.300) | 0.000", "1.56 | 1.69 | (0.535) | 0.145", "2.13 | 2.30 | – | 0.608", "2.70 | 2.92 | – | 1.407", "3.30 | 3.57 | – | 2.606"]}, "host_crystal": {"primitive_cell_Å": ["3.0779 0.0000 0.0000", "-1.5390 2.6655 0.0000", "0.0000 0.0000 10.0772"], "supercell_matrix": [[0, 4, 0], [2, -1, -1], [-5, -2, 0]], "nearest_image_Å": 12.3, "means_over_directions_in_r²SCAN": {"optical_permittivity": 6.64, "static_permittivity": 10.0, "mean_longitudinal_optical_phonon_meV": 121}, "masses_of_one_band_and_valley_in_HSE06": {"electron": {"density_of_states": 0.35, "harmonic_mean": 0.34}, "hole": {"density_of_states": 1.6, "harmonic_mean": 0.68}}}, "notes_on_the_results": {"notes_with_values_in_HSE06_unless_they_name_another_method": ["This Sc_Si–O_i(-2) lies 0.41 eV above the lowest that was found at that charge, and so is metastable. The level between the two charges' lowest states is at 2.07 eV from the valence band's edge.", "Sc_Si–O_i(-2) is never the lowest charge (a negative U), by at least 0.81 eV: -1 and -3 are equal at 2.88 eV from the valence band's edge.", "In HSE06 and DD-r²SCAN the range of the hole's barrier includes an extension from a point at which two orbitals seem to mix, which tends to be too high.", "In HSE06 and DD-r²SCAN the carrier changes its orbital on the defect between the minima. The curves keep to one orbital, so barriers beyond that change are less sure."]}, "run_times": ["HSE06 relaxation and search for lower electronic states in our DFT code, 4 runs (161 atoms): 30 to 41 s each on one H100.", "HSE06 in our DFT code: both charges' relaxations, the points of both curves, and the searches for lower electronic states (161 atoms): 225 s on one H100.", "HSE06 relaxation of the perfect supercell, and band edges in the primitive cell, in our DFT code (160 atoms): 17 s on one H200.", "HSE06 electron–phonon couplings with the band edges in our DFT code (161 atoms): 154 s on one H100.", "DD-r²SCAN in our DFT code: both charges' relaxations, the points of both curves, and the searches for lower electronic states (161 atoms): 304 s on one H100.", "DD-r²SCAN relaxation of the perfect supercell, and band edges in the primitive cell, in our DFT code (160 atoms): 22 s on one H200.", "HISS in our DFT code: both charges' relaxations, the points of both curves, and the searches for lower electronic states (161 atoms): 268 s on one H100.", "HISS relaxation of the perfect supercell, and band edges in the primitive cell, in our DFT code (160 atoms): 24 s on one H200.", "r²SCAN in our DFT code: both charges' relaxations, the points of both curves, and the searches for lower electronic states (161 atoms): 1,286 s on 32 vCPUs (Intel Xeon 6975P-C).", "r²SCAN relaxation of the perfect supercell, and band edges in the primitive cell, in our DFT code (160 atoms): 27 s on 32 vCPUs (AMD EPYC)."]}